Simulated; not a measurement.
{"formula": "GaP3O9", "space_group": "Cc", "property": "effective masses", "method": {"name": "r²SCAN without spin–orbit coupling or phonons, as the bare bands' conductivity masses, averaged over each edge's carriers at 300 K", "program": "The DFT code and BoltzTraP2 26.3.1", "known_error": "We have no test on bands as narrow as its holes', whose masses depend strongly on the functional, and whose real carriers often hop as small polarons, while in our tests the electrons' masses of 12 semiconductors were 8% off HSE06's."}, "notes": ["A carrier's mass is the harmonic mean over directions.", "The distance to the next band is the least at one k-point, among the states within 0.1 eV of the edge.", "Coordinates of k are in the reciprocal axes of the conventional cell.", "The remaining notes are on the crystal's structure and ground state.", "A crystal with this formula and space group has been made, but this one began from another, predicted structure, and needn't have the same arrangement of atoms.", "The gap in r²SCAN is typically 20 to 30% too narrow, by our tests."], "caution": "The crystal's structure or ground state is in some doubt; see the notes after the results.", "structure": {"cell": {"a": 13.005, "b": 6.403, "c": 9.331, "beta": 126.53}, "sites": [["Ga", "4a", 0, 0.239, 0], ["P", "4a", 0.1354, 0.1022, 0.8214], ["P", "4a", 0.2432, 0.4513, 0.7362], ["P", "4a", 0.3628, 0.0859, 0.676], ["O", "4a", 0.026, 0.1154, 0.8327], ["O", "4a", 0.1186, 0.0378, 0.1819], ["O", "4a", 0.1524, 0.4046, 0.0892], ["O", "4a", 0.1656, 0.3294, 0.7906], ["O", "4a", 0.2653, 0.0525, 0.0084], ["O", "4a", 0.2783, 0.2832, 0.6465], ["O", "4a", 0.3589, 0.4596, 0.4028], ["O", "4a", 0.3988, 0.0277, 0.3392], ["O", "4a", 0.4684, 0.1514, 0.6659]], "relaxed_in": "r²SCAN", "starting_structure": "a calculated one from the Alexandria database"}, "values": {"electron_mass_mₑ": 0.55, "electron_masses_by_direction_mₑ": {"at 18° from a": 0.53, "along b": 0.55, "at 18° from the normal to the ab plane": 0.56}, "electron_density_of_states_mass_mₑ": 0.54, "effective_density_of_conduction_states_at_300_K_per_cm3": 9.9e+18, "conduction_bottom_at": "Γ", "distance_to_the_next_conduction_band_eV": 1.64, "hole_mass_mₑ": 6.4, "hole_masses_by_direction_mₑ": {"at 10° from the normal to the bc plane": 3.1, "along b": 12, "at 10° from c": 16}, "hole_density_of_states_mass_mₑ": 9.5, "effective_density_of_valence_states_at_300_K_per_cm3": 7.3e+20, "valence_top_at": "zone-boundary point k = (0.5, 0.5, −0.5)", "distance_to_the_next_valence_band_eV": 0.04}, "ground_state": {"method": "r²SCAN", "program": "dft", "energy_above_hull_meV_per_atom": 8, "magnetic_order": "none"}, "notes_on_the_results": {"notes": ["The remaining notes are on the crystal's structure and ground state.", "The crystal lies 8 meV per atom above another structure of this formula, one from the Materials Project in space group Cc too but with its atoms arranged differently."]}, "run_times": {"this_property": ["r²SCAN single point with band energies, 5 runs (26 atoms, 36 k-points): from 17 s (bands at 57 k-points) to 72 s (bands at 320 k-points) on 16 vCPUs (AMD EPYC), summing to 3.3 min.", "BoltzTraP2, band interpolation and Boltzmann transport (26 atoms, 7 bands, 551 irreducible k-points): 6 s on 4 vCPUs (AMD EPYC).", "Together these used 53 vCPU-minutes."]}}